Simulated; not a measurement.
{"fragment": "Ti(C2H4)F3", "formula": "TiC2H4F3", "face": "Al₃Ti(110)", "about": "Part of a network of reactions for the thermal atomic layer deposition of Al3Ti on itself. The slab was cut from the crystal at rev-vdW-DF2's lattice (a = 3.833, c = 8.610 Å), and is 8.1 Å thick, with its lowest 57% of atoms held and Al outermost. In rev-vdW-DF2 it had the lowest surface energy of 23 endings of 9 low-index faces that aren't polar, each in its smallest cell, at chemical potentials midway between those of the film's equilibria with its two neighbouring solids. In rev-vdW-DF2's tests of this slab with Cl, CO and an adatom, a finer k-mesh than the energies' moved an energy of adsorption by up to 0.03 eV (1.9%), a wider cell (where the site was the same) by 0.007 eV (0.5%), and more held layers by 0.07 eV (4.5%), where the percentages are of those energies' mean size.", "method": "Plane-wave PAW DFT. rev-vdW-DF2 made the structures and vibrations, from starts that learned potentials proposed, and r²SCAN+rVV10, optB88-vdW and RPBE are single points on those structures. optB88-vdW is close kin to rev-vdW-DF2, so their agreement shows little, and RPBE has no dispersion, so it binds large fragments too weakly. A star marks what is adsorbed. Each fragment is alone in its cell on a clean face, where a film that grows is crowded and rough. Energies are electronic, with no zero-point energy unless they say so. The slab is Al66Ti18, with its lowest 48 atoms held, in a cell of 1.40 nm² by 25 Å, with a dipole correction. Its k-mesh is 2×2 shifted for structures and 3×3 shifted for energies, which are extrapolated from a Gaussian smearing of 0.2 eV. Each energy had a search for lower electronic states. rev-vdW-DF2's also tested for a magnet, and the other methods have spin only where it found one. Free molecules and solids were relaxed in rev-vdW-DF2 too, in cells and meshes of their own, and each method has one cutoff for them and the slab. Atoms count as bonded within 1.22 times the sum of their covalent radii plus 0.1 Å, and hollows of different stacking aren't told apart. Wavenumbers are with the slab held still, so by the reduced mass the stretch of a bond to one of its atoms is too low, by up to about half where that atom is much the lighter.", "search": "The learned potential PET-MAD relaxed 112 starts, which were made by docking it at random sites. It then tried 96 changes to the lowest. Another learned potential relaxed 144 more starts. DFT relaxed 2 of the proposed structures.", "known_errors": ["Against 9 binding energies of H, O and small molecules on Ru, Rh and Ir, derived from measurements, the mean absolute error was 0.33 eV (29% of the mean size) in rev-vdW-DF2, 0.49 (43%) in r²SCAN+rVV10, 0.33 (29%) in optB88-vdW and 0.29 (25%) in RPBE. In rev-vdW-DF2, all of them were too strong. RPBE's error is mostly that of NH₃ and two alkanes, which it binds too weakly or not at all. In rev-vdW-DF2, 7 differences between them of over 0.2 eV (0.61 on average) were 25% off, and 100% had the right sign. So rev-vdW-DF2 missed our pass mark (0.2 eV and 25%, with differences under 50% off and 85% right in sign). Trends between faces are barely tested. No measured case had a halogen, a precursor or a large ligand, or was on Mo or a compound.", "In all 26 whole reactions that were checked against tabulated enthalpies (of metal halides, carbonyls and RuO₄), all four methods put the way from the gaseous precursor to the film too far uphill, by a mean 1.6 to 1.9 eV a molecule (47% to 57% of the mean size). Their spread doesn't show this error, and how it's shared among the steps is unknown.", "A random 75 early fragments were searched again, about three times as hard and from another seed. In rev-vdW-DF2 that found a state over 0.1 eV lower (3% of a mean formation energy) in 6 of them, by at most 0.8 eV. The larger ones among them had had about 50 to 65 starts on PET-MAD, where later ones have 112."], "first_starts_that_became_something_else_on_PET-MAD": {"Ti(C2H4)F2* + F*": 6}, "formation_energy_eV": {"reaction": "Ti(solid) + 2 CH4(g) + 3 HF(g) → Ti(C2H4)F3* + 3.5 H2(g)", "rev-vdW-DF2": -4.52, "r²SCAN+rVV10": -4.85, "optB88-vdW": -4.89, "RPBE": -3.03, "range": "1.86 eV, 43% of their mean size (0.37 eV without RPBE)", "signs": "agree"}, "in_rev-vdW-DF2": {"bonded": "Ti to 4 Al and 1 Ti; C to 1 Al (×2); F to 1 Al (×3)", "bonds_to_the_slab_Å": {"Ti1–Ti(s)": [2.65], "Ti1–Al(s)": [2.73, 2.86, 2.87, 2.91], "C2–Al(s)": [2.07], "C5–Al(s)": [2.14], "F8–Al(s)": [1.87], "F9–Al(s)": [1.87], "F10–Al(s)": [1.85]}, "own_bonds_Å": {"Ti1–C5": 2.33, "C2–C5": 1.53, "Ti1–H7": 2.15, "Ti1–F8": 2.0, "Ti1–F9": 2.0, "Ti1–F10": 2.05}, "bader_charge_e": -2.57, "bader_charges_e": {"Ti1": 1.28, "C2": -0.6, "C5": -0.66, "F8": -0.85, "F9": -0.85, "F10": -0.86}, "work_function_eV": {"clean": 4.3, "with_it": 4.32}, "d_band_centre_of_the_bonded_atoms_when_clean_eV": 1.23, "largest_move_of_a_slab_atom_Å": 0.2, "poses_and_their_eV_above_it_on_the_structures_mesh": [["Ti to 4 Al and 1 Ti; C to 1 Al (×2); F to 1 Al (×3)", 0.0], ["Ti to 4 Al and 1 Ti; C to 1 Al; F to 1 Al (×3)", 0.17]], "structure_Å": "Ti1 0.00 0.00 1.33; C2 -3.08 1.50 2.00; H3 -3.55 2.12 2.79; H4 -3.41 0.46 2.14; C5 -1.55 1.59 2.06; H6 -1.22 2.60 2.36; H7 -1.14 0.95 2.88; F8 1.33 1.41 1.82; F9 -1.30 -1.45 1.78; F10 1.35 -1.46 1.83; Ti(s) 0.11 -0.08 -1.31; Al(s) 1.56 2.05 0.07; Al(s) -1.31 -2.21 0.06; Al(s) -1.23 2.04 -0.01; Al(s) 1.52 -2.17 0.12; Al(s) -3.95 2.02 0.20"}, "run_times": ["a search for a fragment's poses with the learned potential PET-MAD (94 atoms): 642 s on 16 vCPUs (AMD EPYC).", "relaxations with a learned potential, and not DFT (94 atoms): 51 s on one shared H100.", "rev-vdW-DF2 relaxation of a slab, 3 runs (84 to 94 atoms): 22 to 202 s each on 16 vCPUs (AMD EPYC).", "rev-vdW-DF2 single point on a slab, with a search for lower electronic states, 3 runs (84 to 94 atoms): 16 to 320 s each on 16 vCPUs (AMD EPYC, Intel Xeon).", "r²SCAN+rVV10 single point on a slab, with a search for lower electronic states, 2 runs (84 to 94 atoms): 87 to 105 s each on 16 vCPUs (AMD EPYC).", "optB88-vdW single point on a slab, with a search for lower electronic states, 2 runs (84 to 94 atoms): 23 to 44 s each on 16 vCPUs (AMD EPYC).", "RPBE single point on a slab, with a search for lower electronic states, 2 runs (84 to 94 atoms): 21 to 88 s each on 16 vCPUs (AMD EPYC, Intel Xeon).", "rev-vdW-DF2 force constants of an adsorbate by finite differences in the DFT code, 2 runs (94 atoms): 379 to 1,281 s each on 16 vCPUs (AMD EPYC, Intel Xeon)."]}